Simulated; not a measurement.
{"property": "hyperfine couplings of a paramagnetic defect, as ESR and ENDOR would see them", "host": "4H-SiC", "formula": "SiC", "defect": "F on a site of C next to vanadium (V, which isn't a vacancy) on a site of Si", "symbol": "F_C–V_Si", "charge": 1, "spin_S": "3/2", "lies_on": "the hexagonal site of C and the quasi-cubic site of Si", "method": "Every coupling is calculated by DFT, and not measured, in the plane-wave PAW program VASP 6.6.1 (a patched build), with the tensors as in Szász, Hornos, Marsman and Gali (Phys. Rev. B 88, 075202). Each is under its method's name: the screened hybrid HSE06; DD-PBE0, an unscreened hybrid with a share of 1/ε∞ = 0.151 of exact exchange (with ε∞ from r²SCAN in our DFT code); the meta-GGA r²SCAN; or the GGA PBEsol. With less exact exchange a trapped carrier tends to spread further. The cell has 160 sites, on r²SCAN's lattice from our DFT code, with the Γ point alone, a cutoff of 400 eV and the PAW files C, F, Si_GW and V_pv. The starting structure and the spin came from an earlier search over sites, shapes and spins, in r²SCAN and HSE06 in our DFT code. HSE06 relaxed it at that spin, aiming at forces under 0.05 eV/Å. Each method was then made self-consistent at that one structure and spin, from HSE06's orbitals. To show the one k-point's error, which is probably smaller in the hybrids, PBEsol was also run on a 2×2×2 Monkhorst–Pack mesh. The contact term includes VASP's perturbative term for the core's polarisation at C, F and V, which VASP finds with a GGA's potential in every method. It leaves out the frozen core's polarisation at Si. No zero-field splitting is given, since this method can't give one for spins on heavier atoms or on separate anions. The calculation is scalar-relativistic, with no spin–orbit coupling, and so has no g shift and no orbital term. It has no vibrations either. Nuclear spins, moments and abundances are from EasySpin's table, after Stone (IAEA INDC(NDS)-0658 and 0650). For V the quadrupole moment is from Stone's later table (INDC(NDS)-0833).", "lab_check": "For transition-metal guests' own nuclei, the method missed its check against 28 measured couplings: HSE06's median error in a coupling's size was 39%, with 8 within 30%. DD-PBE0's was 39%, r²SCAN's 51% and PBEsol's 48%. Even the 16 d³ and d⁵ ions of V to Fe, which have little orbital moment, were all too small in size in HSE06, by 30 to 57%. The 5 d⁷ and d⁸ ions of Co, Ni and Cu, whose orbital term is left out, were all too large, by 15 to 216%. For nuclei other than transition-metal guests' own, the method passed its check against 73 measured couplings of 45 centres: HSE06's median error in a coupling's size was 7%, with 65 within 30%. DD-PBE0's was 7%, r²SCAN's 10% and PBEsol's 19%. HSE06's median error in 16 measured quadrupole couplings' sizes was 8%, and 58 of 71 centres had the point group of their source's model. Signs weren't checked, and many of the measured values were read from abstracts or from others' tables. Another 8 measured centres have no finished calculation.", "known_error": "In tests in HSE06 on a few centres, the largest coupling of the atom with the most spin changed by up to 7% in a cell twice as large (5 centres, in SiC, AlN, Si₃N₄ and HfO₂), by up to 3% with a higher cutoff and finer grids (9 centres), and by under 1% when relaxed further (10). In the first two of those tests, weaker couplings changed by up to 11% and 6%. All of those were at the Γ point. For five more centres in smaller cells of InGaZnO₄, In₂O₃ and ZnO, three of them at a mean-value point, the higher cutoff and finer grids changed none by over 4%. In narrower gaps the spin reaches further, and the errors are larger: for Se⁺ in Si, in PBEsol, 512 sites on a mesh changed the nearest Si's coupling by about 20%, and a weaker one by over a factor of two. Each PAW file was tested on a few small radicals or free ions, against all-electron X2C in PySCF in the same functional, with the coupling's operator by our own code. Each isotope below has VASP's error in a for the worst test with s-like spin, and for the worst with pure p or d spin, whose a comes from polarisation alone, where there was such a test. Those errors are percentages of the all-electron HSE06 value, and a positive one lies on the side away from zero. With p or d spin, much of r²SCAN's and PBEsol's difference from HSE06 in a is this error in the core's treatment, so b and the atoms' spins compare the functionals more fairly. The field gradients weren't tested in that way. Quadrupole couplings of B, Zn, Ga, Ge and In may be somewhat off. Searching 61 defects again, with three times the random moves, found a lower state at 7 of their 183 stable charges (4%).", "definitions": "Couplings are for H = S·A·I, with the state's whole spin S, and include the sign of the isotope's magnetic moment. The isotropic part a is the contact term. The axial part b is half of the dipolar principal value of largest size, so an axial tensor has a + 2b along its axis and a − b across it. At g = 2, 28.0 MHz splits a line by 1 mT. Vzz is the electric field gradient's principal value of largest size, and η is |Vxx − Vyy|/|Vzz|. In the methods other than HSE06, b and Vzz are from the principal values whose axes lie nearest to HSE06's. An atom's spin is the net spin, in electrons, of all the space that is nearer to it than to any other atom, so a vacancy's is shared among its neighbours. The parts by angular momentum are those within its PAW sphere, which misses much of a diffuse orbital and can take in some of a neighbour's. Places are in Å from the defect's middle. They and the axes are in the Cartesian frame of the primitive cell below. A small v is a vacancy.", "notes": ["In the search this charge was never the lowest, at any Fermi level in the gap, so it would be seen only out of equilibrium, as after light or irradiation.", "The search's lowest state has opposed spins, whose couplings one determinant can't give, so the state with those spins parallel is given by our choice.", "Another state, with Sz = 1/2, was relaxed too, and in HSE06 lies 0.01 eV below this one, which is too close to tell which is the ground state. That one has opposed spins, and so is a mixture of spin states, whose own energies usually lie further apart.", "Spin lies in the d shell of V. Except in high-spin d⁵ and octahedral d³, the missing orbital term can change its couplings by up to a factor of three, or even their sign."], "structure_in_HSE06": {"in_words": "One F lies 0.58 Å from a 4-fold site of C, with 2 Si at 1.91 Å and 1 V at 2.05 Å. One V lies on a 4-fold site of Si, with 3 C at 2.00 to 2.04 Å and 1 F at 2.05 Å. Those two atoms are 2.05 Å apart.", "atoms_as_element_x_y_z_spin": ["F -0.26 0.89 -0.44 0.14", "V 0.26 -0.89 0.44 2.01", "Si -1.57 1.84 0.56 0.02", "Si 0.17 0.84 -2.30 0.01", "C 1.87 -1.89 -0.16 -0.02", "C 0.23 -0.95 2.47 -0.01", "C -1.41 -1.89 -0.15 0.00", "Si 1.97 1.76 0.62 0.43"]}, "spin_on_all_atoms_by_element": {"HSE06": {"C": 0.19, "F": 0.14, "Si": 0.66, "V": 2.01}, "DD-PBE0": {"C": 0.21, "F": 0.14, "Si": 0.67, "V": 1.97}, "r²SCAN": {"C": 0.2, "F": 0.15, "Si": 0.69, "V": 1.96}, "PBEsol": {"C": 0.28, "F": 0.15, "Si": 0.7, "V": 1.87}, "PBEsol on the mesh": {"C": 0.28, "F": 0.15, "Si": 0.7, "V": 1.87}}, "isotopes": {"¹⁹F": {"I": "1/2", "γ/2π_MHz/T": 40.078, "natural_abundance_percent": 100.0, "tests_on_radicals": {"with s-like spin": {"all_electron_a_in_HSE06_MHz": 999, "VASP's_error_percent": {"HSE06": -1, "r²SCAN": 7, "PBEsol": 0}}, "with pure p spin": {"all_electron_a_in_HSE06_MHz": 153, "VASP's_error_percent": {"HSE06": 32, "r²SCAN": 205, "PBEsol": 59}}, "VASP's_error_in_b_in_HSE06_percent": 1}}, "⁵¹V": {"I": "7/2", "γ/2π_MHz/T": 11.213, "Q_barn": -0.052, "natural_abundance_percent": 99.75, "tests_on_radicals": {"with pure d spin": {"all_electron_a_in_HSE06_MHz": -278, "VASP's_error_percent": {"HSE06": 1, "PBEsol": 5}}}}, "²⁹Si": {"I": "1/2", "γ/2π_MHz/T": -8.465, "natural_abundance_percent": 4.6832, "tests_on_radicals": {"with s-like spin": {"all_electron_a_in_HSE06_MHz": -416, "VASP's_error_percent": {"HSE06": 1, "r²SCAN": -5, "PBEsol": 2}}, "with pure p spin": {"all_electron_a_in_HSE06_MHz": -145, "VASP's_error_percent": {"HSE06": 3, "r²SCAN": -15, "PBEsol": 8}}, "VASP's_error_in_b_in_HSE06_percent": -1}}, "¹³C": {"I": "1/2", "γ/2π_MHz/T": 10.708, "natural_abundance_percent": 1.07, "tests_on_radicals": {"with s-like spin": {"all_electron_a_in_HSE06_MHz": 288, "VASP's_error_percent": {"HSE06": 1, "r²SCAN": 9, "PBEsol": 5}}, "with pure p spin": {"all_electron_a_in_HSE06_MHz": 83.2, "VASP's_error_percent": {"HSE06": 5, "r²SCAN": 40, "PBEsol": 19}}, "VASP's_error_in_b_in_HSE06_percent": 3}}}, "about_the_shells": "No symmetry was imposed on the runs. The approximate point group has those of the crystal's operations that keep the nearby atoms within 0.07 Å (0.2 Å in a flexible network, if its bonds match), and the main spins and their couplings within 15%, in HSE06 or on a mesh if one was run. Spins and tensors are averaged over it, since the supercell and its k-point often have less symmetry than the defect. Where they split like nuclei by more than that, the group found is too low. A shell is the nuclei of one element that lie about as far from the defect's middle and whose principal values match within about 5% of the largest, by symmetry or by chance. Its values are their mean, and its place, neighbours and axis are those of one of them. Only the defect's own atoms, those with the most spin and the most strongly coupled are given, and none that lies nearly as close to the defect's image in the next cell. The values are for one frozen structure, whose spin can be gathered on fewer atoms than ESR finds. A real centre that hops or tunnels between like distortions shows their average, and one on another of the host's sites may differ.", "approximate_point_group": "C1", "shells": [{"nucleus": "¹⁹F", "count": 1, "role": "the defect's own", "place_Å": "-0.26 0.89 -0.44", "from_the_nearest_atom_with_the_most_spin_Å": 2.05, "neighbours": "2 Si at 1.91 Å and 1 V at 2.05 Å", "spin_on_each_atom": {"HSE06": 0.144, "DD-PBE0": 0.145, "r²SCAN": 0.146, "PBEsol": 0.148, "PBEsol on the mesh": 0.147}, "spin_in_its_sphere_in_HSE06": {"s": 0.009, "p": 0.029}, "isotropic_a_MHz": {"HSE06": 317, "DD-PBE0": 317, "r²SCAN": 330, "PBEsol": 314, "PBEsol on the mesh": 312}, "core's_part_of_a_in_HSE06_MHz": -11.4, "axial_b_MHz": {"HSE06": 25.9, "DD-PBE0": 25.8, "r²SCAN": 26.8, "PBEsol": 25.5, "PBEsol on the mesh": 24.7}, "principal_values_in_HSE06_MHz": [368, 294, 288], "axis_of_b_in_HSE06": "0.84 0.34 0.42"}, {"nucleus": "⁵¹V", "count": 1, "role": "the defect's own and the one with the most spin in HSE06", "place_Å": "0.26 -0.89 0.44", "neighbours": "3 C at 2.00 to 2.04 Å and 1 F at 2.05 Å", "spin_on_each_atom": {"HSE06": 2.009, "DD-PBE0": 1.97, "r²SCAN": 1.955, "PBEsol": 1.869, "PBEsol on the mesh": 1.868}, "spin_in_its_sphere_in_HSE06": {"s": 0.018, "p": 0.018, "d": 1.878}, "isotropic_a_MHz": {"HSE06": -41.1, "DD-PBE0": -38.9, "PBEsol": -34.5, "PBEsol on the mesh": -36.6}, "core's_part_of_a_in_HSE06_MHz": -160, "axial_b_MHz": {"HSE06": 14.1, "DD-PBE0": 14.4, "r²SCAN": 13.0, "PBEsol": 16.5, "PBEsol on the mesh": 15.6}, "principal_values_in_HSE06_MHz": [-63.0, -47.3, -12.9], "axis_of_b_in_HSE06": "0.58 0.80 0.14", "quadrupole_coupling_eQVzz/h_MHz": {"HSE06": -7.04, "DD-PBE0": -6.97, "r²SCAN": -6.75, "PBEsol": -6.52, "PBEsol on the mesh": -6.62}, "η_in_HSE06": 0.92}, {"nucleus": "²⁹Si", "count": 1, "place_Å": "1.97 1.76 0.62", "from_the_nearest_atom_with_the_most_spin_Å": 3.16, "neighbours": "3 C at 1.85 to 1.87 Å", "spin_on_each_atom": {"HSE06": 0.425, "DD-PBE0": 0.41, "r²SCAN": 0.432, "PBEsol": 0.364, "PBEsol on the mesh": 0.365}, "spin_in_its_sphere_in_HSE06": {"s": 0.031, "p": 0.169, "d": 0.006}, "isotropic_a_MHz": {"HSE06": -84.7, "DD-PBE0": -78.4, "r²SCAN": -103, "PBEsol": -65.4, "PBEsol on the mesh": -68.2}, "axial_b_MHz": {"HSE06": -19.2, "DD-PBE0": -18.5, "r²SCAN": -19.3, "PBEsol": -16.4, "PBEsol on the mesh": -16.4}, "principal_values_in_HSE06_MHz": [-123, -65.8, -65.2], "axis_of_b_in_HSE06": "0.80 0.50 0.31"}, {"nucleus": "²⁹Si", "count": 1, "place_Å": "3.34 -0.98 0.51", "from_the_nearest_atom_with_the_most_spin_Å": 3.08, "neighbours": "4 C at 1.85 to 1.89 Å", "spin_on_each_atom": {"HSE06": 0.019, "DD-PBE0": 0.021, "r²SCAN": 0.02, "PBEsol": 0.025, "PBEsol on the mesh": 0.024}, "spin_in_its_sphere_in_HSE06": {"s": 0.006, "p": 0.007, "d": 0.001}, "isotropic_a_MHz": {"HSE06": -19.9, "DD-PBE0": -21.1, "r²SCAN": -22.4, "PBEsol": -24.8, "PBEsol on the mesh": -23.9}, "axial_b_MHz": {"HSE06": -0.71, "DD-PBE0": -0.72, "r²SCAN": -0.73, "PBEsol": -0.76, "PBEsol on the mesh": -0.76}, "principal_values_in_HSE06_MHz": [-21.3, -19.4, -19.0], "axis_of_b_in_HSE06": "0.87 0.21 0.44"}, {"nucleus": "²⁹Si", "count": 1, "place_Å": "4.88 1.71 0.51", "from_the_nearest_atom_with_the_most_spin_Å": 5.31, "neighbours": "4 C at 1.87 to 1.89 Å", "spin_on_each_atom": {"HSE06": 0.025, "DD-PBE0": 0.026, "r²SCAN": 0.026, "PBEsol": 0.027, "PBEsol on the mesh": 0.026}, "spin_in_its_sphere_in_HSE06": {"s": 0.005, "p": 0.008, "d": 0.005}, "isotropic_a_MHz": {"HSE06": -14.4, "DD-PBE0": -14.4, "r²SCAN": -15.3, "PBEsol": -14.5, "PBEsol on the mesh": -12.9}, "axial_b_MHz": {"HSE06": -1.16, "DD-PBE0": -1.15, "r²SCAN": -1.2, "PBEsol": -1.1, "PBEsol on the mesh": -1.09}, "principal_values_in_HSE06_MHz": [-16.7, -13.3, -13.1], "axis_of_b_in_HSE06": "0.66 0.59 0.47"}, {"nucleus": "²⁹Si", "count": 1, "place_Å": "1.77 -0.08 3.05", "from_the_nearest_atom_with_the_most_spin_Å": 3.12, "neighbours": "4 C at 1.86 to 1.89 Å", "spin_on_each_atom": {"HSE06": 0.017, "DD-PBE0": 0.018, "r²SCAN": 0.018, "PBEsol": 0.022, "PBEsol on the mesh": 0.021}, "spin_in_its_sphere_in_HSE06": {"s": 0.004, "p": 0.005, "d": 0.001}, "isotropic_a_MHz": {"HSE06": -12.1, "DD-PBE0": -12.4, "r²SCAN": -13.6, "PBEsol": -12.5, "PBEsol on the mesh": -13.6}, "axial_b_MHz": {"HSE06": -0.61, "DD-PBE0": -0.61, "r²SCAN": -0.62, "PBEsol": -0.63, "PBEsol on the mesh": -0.62}, "principal_values_in_HSE06_MHz": [-13.3, -11.5, -11.5], "axis_of_b_in_HSE06": "0.84 0.21 0.50"}, {"nucleus": "²⁹Si", "count": 1, "place_Å": "-1.33 -3.62 0.50", "from_the_nearest_atom_with_the_most_spin_Å": 3.16, "neighbours": "4 C at 1.85 to 1.89 Å", "spin_on_each_atom": {"HSE06": 0.012, "DD-PBE0": 0.013, "r²SCAN": 0.014, "PBEsol": 0.018, "PBEsol on the mesh": 0.017}, "spin_in_its_sphere_in_HSE06": {"s": 0.003, "p": 0.005, "d": 0.001}, "isotropic_a_MHz": {"HSE06": -10.6, "DD-PBE0": -11.3, "r²SCAN": -12.2, "PBEsol": -13.2, "PBEsol on the mesh": -15.1}, "axial_b_MHz": {"HSE06": -0.73, "DD-PBE0": -0.74, "r²SCAN": -0.74, "PBEsol": -0.74, "PBEsol on the mesh": -0.69}, "principal_values_in_HSE06_MHz": [-12.0, -9.95, -9.69], "axis_of_b_in_HSE06": "0.08 0.96 -0.27"}, {"nucleus": "¹³C", "count": 1, "place_Å": "0.23 -0.95 2.47", "from_the_nearest_atom_with_the_most_spin_Å": 2.03, "neighbours": "3 Si at 1.85 to 1.86 Å and 1 V at 2.03 Å", "spin_on_each_atom": {"HSE06": -0.012, "DD-PBE0": -0.007, "r²SCAN": -0.009, "PBEsol": 0.0, "PBEsol on the mesh": 0.001}, "spin_in_its_sphere_in_HSE06": {"s": -0.005, "p": -0.025}, "isotropic_a_MHz": {"HSE06": -11.0, "DD-PBE0": -10.3, "r²SCAN": -9.63, "PBEsol": -9.35, "PBEsol on the mesh": -9.26}, "core's_part_of_a_in_HSE06_MHz": 1.52, "axial_b_MHz": {"HSE06": 0.25, "DD-PBE0": 0.25, "r²SCAN": 0.2, "PBEsol": 0.27, "PBEsol on the mesh": 0.28}, "principal_values_in_HSE06_MHz": [-11.5, -11.0, -10.5]}], "agreement_between_methods": {"about": "Each is against HSE06. The overlap is 1 − Σ|s − s′|/Σ(|s| + |s′|) over all atoms, and is 1 where their spins are the same. The counts and the mean are over the shells above that have a principal value of 5 MHz or more in HSE06, and the mean is of the changes' sizes, in the principal value whose axis lies nearest to that of HSE06's largest.", "DD-PBE0": {"overlap_of_the_atoms'_spins": 0.98, "shells_with_the_same_sign_of_a": "8 of 8", "same_strongest_shell": true, "mean_change_in_the_largest_principal_value_percent": 4}, "r²SCAN": {"overlap_of_the_atoms'_spins": 0.98, "shells_with_the_same_sign_of_a": "8 of 8", "same_strongest_shell": true, "mean_change_in_the_largest_principal_value_percent": 16}, "PBEsol": {"overlap_of_the_atoms'_spins": 0.93, "shells_with_the_same_sign_of_a": "8 of 8", "same_strongest_shell": true, "mean_change_in_the_largest_principal_value_percent": 11}}, "host_crystal": {"space_group": "P6_3mc", "primitive_cell_Å": ["3.0779 0.0000 0.0000", "-1.5390 2.6655 0.0000", "0.0000 0.0000 10.0772"], "supercell_matrix": [[0, 4, 0], [2, -1, -1], [-5, -2, 0]], "nearest_image_Å": 12.3}, "run_times": ["a rough start in PBEsol or PBEsol+U, an HSE06 relaxation, and the couplings in HSE06 and then in the three other methods, and in PBEsol on a mesh, in VASP (160 atoms): 3,229 s on 16 vCPUs (Intel Xeon).", "a rough start in PBEsol or PBEsol+U and an HSE06 relaxation of the other state, in VASP (160 atoms): 2,241 s on 16 vCPUs (Intel Xeon)."]}